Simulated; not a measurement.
{"formula": "SrPdAl4", "space_group": "Pmma", "property": "Bader charges", "method": {"name": "r²SCAN, with Bader's analysis of the density", "program": "our DFT code", "known_error": "In our tests on over 100 crystals, our DFT code's and VASP's mean charges of an element differed by 0.01 e in the median, and by about 0.3 e at most, in perchlorates, where our DFT code's match a calculation with all the electrons."}, "notes": ["Sites are numbered by element in the order of the structure's list, and are given only where an element's atoms differ by 0.05 e or more.", "A Bader charge is not an oxidation state: in a salt it's usually smaller, and in an alloy it also counts how the atoms share the space.", "Our own script averages the atoms' charges, and gives any maximum of the density on a bond between two like atoms of a non-metal or metalloid to those atoms.", "Electrons between the atoms, as in an electride, count as an atom's unless the density has a maximum there."], "values": {"mean_charges_e": {"Sr": 1.29, "Pd": -3.88, "Al": 0.65}, "charges_of_unlike_sites_e": {"Al1": 1.34, "Al2": 0.31, "Al3": 0.47}, "mean_basin_volumes_Å3": {"Sr": 19.6, "Pd": 34.9, "Al": 16.6}}, "structure": {"cell": {"a": 7.842, "b": 4.15, "c": 7.429}, "sites": [["Sr", "2e", 0.25, 0, 0.3987], ["Pd", "2e", 0.25, 0, 0.8181], ["Al", "2a", 0, 0, 0], ["Al", "2f", 0.25, 0.5, 0.0572], ["Al", "4j", 0.0622, 0.5, 0.7271]], "relaxed_in": "r²SCAN", "starting_structure": "a calculated one from the Alexandria database"}, "ground_state": {"method": "r²SCAN", "program": "our DFT code", "energy_above_hull_meV_per_atom": 45, "magnetic_order": "none"}, "run_times": {"this_property": ["Our DFT code, r²SCAN single point with Bader charges (12 atoms, 360 k-points): 43 s on 4 vCPUs (AMD EPYC)."]}}